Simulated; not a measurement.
{"material": "amorphous Ge₃₁Te₆₉", "family": "infrared chalcogenide glasses", "design": {"base": "Te", "second": "Ge", "second_percent": 31, "third": null, "third_percent": 0, "fourth": null, "fourth_percent": 0}, "nominal_atomic_percent": {"Ge": 31.0, "Te": 69.0}, "method": "One cell of this glass, which learned potentials quenched from the melt and DFT then relaxed. One cell's values scatter about the glass's. The melts were cooled under a load, which was chosen to bring six trial glasses near their measured densities. So fast a quench leaves more disorder than a real glass has, and the composition may really crystallise or unmix. The cells were relaxed in r²SCAN+rVV10 at one k-point, without spin, first by VASP and then more tightly by our DFT code, which moved this cell's atoms by up to 0.65 Å. The density, the neighbours, the spectrum and HSE06's levels are our DFT code's, of the cells as it left them. The moduli, the formation energy and any dielectric constant are VASP's, of the cells as VASP had left them. A cell counts as relaxed if no force is over 0.15 eV/Å. A learned potential proposes how the ions follow a strain or a field, and directions in which it slides are pinned. That can leave one cell's modulus a fifth too high. The moduli are Voigt's averages, an upper bound. Neighbours are counted within 0.4 Å of the sum of their covalent radii but not across four-membered rings, and their means are over the atoms. The mean bond length averages each kind of bond's median. The formation energy is from the elements' crystals and molecules, whose runs had their own cutoff and k-meshes, with no correction. The electrons' responses are plain r²SCAN's. The spectrum is our DFT code's, of independent electrons on a 2×2×2 mesh, with the empty bands raised by HSE06's shift. Tauc's line is fitted where α is 100,000 to 400,000 per cm. The index is at 1550 nm, from that spectrum alone. The index leaves out the defects' absorption, below the Tauc gap or under 0.25 eV in r²SCAN. A nearly gapless cell's index can be a fifth from the others'. In plain r²SCAN this cell's gap is 0.48 eV at Γ, but 0.42 eV on the spectrum's mesh, so a gap at Γ overstates its band gap.", "check_against_measurements": {"summary": "Against measurements on chalcogenide films and glasses, this method's mean error, and its root-mean-square error in a change, were: density 3% low and 4% (32 cases, and 1 with no value); Young's modulus 14% low and 20% (32 cases); index 7% high and 11% (18 cases); dielectric constant κ 4% high and 24% (8 cases, and 2 with no value); Tauc gap 22% low and 29% (27 cases). Over amorphous materials of all sorts, they were 1% high and 2% for 50 bond lengths, and 1% high and 13% for 53 coordination numbers. Between like materials the Tauc gap did no better than predicting no change. There were too few cases to judge dielectric constant κ. No formation energy or thermal conductivity was compared. The check didn't have our DFT code's relaxation, spectra and levels, so the errors with those are untested.", "properties": {"density": {"bar": "met", "least_change_taken_as_resolved": "10%"}, "Young's modulus": {"bar": "missed, with an error in a change of 20%, against a bar of 13% and 44% for predicting no change", "least_change_taken_as_resolved": "22%"}, "refractive index": {"bar": "missed, with an error in a change of 11%, against a bar of 3.5% and 22% for predicting no change", "least_change_taken_as_resolved": "13%"}, "mean bond length": {"bar": "missed, with an error in a change of 2.7% among films, against a bar of 2% and 22% for predicting no change", "least_change_taken_as_resolved": "4%"}, "mean coordination number": {"bar": "missed, with an error in a change of 13% (15% among films), against a bar of 10% and 69% for predicting no change", "least_change_taken_as_resolved": "17%"}}, "failed": {"Tauc gap, between like materials": "an error in a change of 29%, against a bar of 9% and 24% for predicting no change"}}, "atoms_in_the_cell": {"Ge": 31, "Te": 69}, "density_g_per_cm3": 5.399, "youngs_modulus_gpa": null, "mean_coordination": 2.64, "mean_bond_length_angstrom": 2.666, "formation_energy_ev_per_atom": 0.059, "refractive_index": 4.352, "tauc_gap_ev": 0.585, "bulk_modulus_gpa": null, "shear_modulus_gpa": null, "hse06_gap_between_levels_at_gamma_ev": 0.791, "failures": ["It gave no response to a field. As VASP had left it, its gap in r²SCAN is under 0.25 eV, which is too narrow for a finite field."], "structure_from_the_learned_potential": {"cubic_cell_side_angstrom": 14.871, "positions_angstrom": {"Ge": [[3.72, 7.191, 12.968], [11.584, 9.067, 0.502], [12.677, 6.153, 6.318], [2.89, 9.54, 1.772], [4.587, 1.563, 4.763], [9.181, 5.595, 7.943], [5.729, 8.723, 4.864], [14.665, 3.033, 7.192], [11.841, 13.506, 6.559], [7.068, 1.608, 1.491], [14.281, 12.064, 11.245], [3.977, 6.292, 1.681], [9.015, 10.549, 12.146], [13.04, 5.965, 2.359], [13.864, 10.516, 7.092], [13.821, 2.48, 3.522], [3.568, 11.226, 11.748], [10.855, 2.673, 1.136], [7.257, 12.137, 5.666], [1.879, 11.292, 8.603], [6.352, 11.217, 8.922], [6.585, 3.362, 8.008], [11.552, 11.362, 3.668], [9.856, 4.308, 9.926], [3.293, 3.459, 12.145], [9.172, 0.188, 13.284], [6.825, 7.049, 11.252], [14.584, 11.886, 0.452], [13.722, 9.986, 3.553], [8.626, 3.644, 13.58], [2.961, 2.141, 8.58]], "Te": [[14.104, 8.25, 1.655], [12.411, 4.024, 10.016], [2.543, 1.986, 14.11], [7.975, 13.483, 7.775], [8.778, 12.889, 3.674], [5.343, 14.18, 1.347], [5.678, 12.899, 11.147], [4.18, 3.697, 1.884], [14.844, 9.574, 9.333], [7.105, 1.319, 4.385], [13.453, 14.44, 12.512], [8.033, 9.388, 10.021], [7.597, 9.648, 6.405], [4.53, 1.797, 10.567], [0.523, 10.292, 13.301], [6.858, 1.706, 13.356], [10.9, 2.43, 13.166], [4.67, 12.342, 5.291], [9.808, 0.219, 6.376], [1.024, 11.377, 2.772], [8.358, 2.245, 9.747], [10.012, 8.833, 2.98], [3.379, 4.576, 7.763], [1.127, 14.022, 14.536], [11.775, 8.277, 10.814], [1.917, 13.147, 10.465], [12.036, 3.333, 7.171], [3.185, 12.094, 14.323], [4.054, 9.723, 8.953], [2.018, 6.72, 14.829], [0.529, 1.405, 5.304], [3.842, 0.297, 6.957], [8.504, 4.271, 1.241], [9.362, 0.13, 1.111], [8.59, 10.957, 1.572], [12.207, 5.083, 0.102], [11.11, 6.218, 4.081], [11.324, 11.175, 10.952], [11.183, 14.281, 10.796], [8.4, 4.023, 6.031], [3.526, 8.305, 6.182], [5.241, 9.227, 13.309], [5.146, 10.654, 3.092], [13.219, 13.562, 4.367], [6.705, 6.133, 8.628], [2.524, 7.465, 3.595], [6.073, 7.838, 1.24], [1.201, 4.802, 11.339], [7.392, 12.308, 13.274], [13.179, 13.965, 8.769], [14.78, 3.375, 14.472], [3.848, 4.062, 4.697], [10.804, 7.587, 7.632], [11.95, 11.797, 0.733], [11.277, 10.942, 6.664], [0.527, 1.775, 9.344], [2.447, 7.189, 10.709], [14.459, 8.499, 5.561], [0.157, 4.759, 3.414], [6.778, 6.648, 3.75], [0.715, 12.424, 6.456], [9.089, 8.824, 14.055], [13.264, 8.254, 13.144], [0.746, 5.463, 7.299], [13.716, 1.319, 1.129], [5.23, 5.04, 12.97], [3.284, 0.455, 2.716], [11.356, 2.493, 4.218], [9.229, 5.811, 12.045]]}}, "structure_relaxed_by_dft": {"cubic_cell_side_angstrom": 15.038, "positions_angstrom": {"Ge": [[3.58, 7.338, 13.262], [11.232, 9.491, 0.917], [12.708, 6.066, 6.091], [3.077, 9.295, 1.67], [4.377, 1.376, 5.057], [9.22, 5.693, 7.896], [5.728, 8.808, 5.062], [14.756, 3.104, 7.282], [12.257, 13.501, 6.539], [6.874, 1.143, 2.495], [14.669, 12.342, 10.934], [4.135, 6.123, 1.763], [8.878, 10.788, 12.68], [13.046, 5.909, 2.085], [14.263, 10.398, 6.816], [14.0, 2.508, 3.585], [3.575, 11.284, 11.808], [11.009, 2.883, 0.933], [7.426, 12.125, 5.972], [2.168, 11.256, 8.445], [6.515, 11.111, 9.206], [6.727, 3.344, 7.888], [11.824, 11.506, 3.639], [9.888, 4.339, 9.848], [3.274, 3.444, 12.621], [8.676, 0.211, 13.841], [6.634, 6.98, 11.234], [14.81, 12.048, 0.126], [13.874, 9.959, 3.216], [8.643, 3.738, 13.681], [2.871, 2.348, 8.832]], "Te": [[13.686, 8.294, 1.109], [12.439, 4.349, 10.059], [2.887, 1.885, 14.681], [8.354, 13.284, 8.12], [8.984, 13.005, 4.028], [5.329, 14.22, 1.693], [5.809, 12.879, 11.427], [5.554, 3.365, 2.0], [0.172, 9.583, 9.088], [6.925, 0.839, 5.096], [14.059, 14.69, 12.303], [8.125, 9.381, 10.532], [7.669, 9.603, 6.613], [4.554, 2.117, 10.77], [0.451, 10.435, 13.088], [6.633, 2.073, 13.756], [10.68, 2.15, 13.242], [4.849, 12.435, 5.607], [10.126, 14.991, 6.69], [1.007, 11.175, 2.347], [8.485, 2.202, 9.685], [9.877, 8.96, 3.101], [3.25, 4.586, 7.514], [1.338, 14.279, 14.599], [11.911, 10.733, 10.553], [2.219, 13.205, 10.232], [12.126, 3.347, 7.223], [3.177, 12.183, 14.362], [4.212, 9.585, 9.062], [1.95, 7.052, 0.246], [0.598, 1.54, 5.386], [3.674, 0.322, 7.368], [9.069, 4.88, 0.897], [9.199, 0.457, 1.479], [8.57, 11.235, 1.896], [12.672, 4.914, 14.752], [11.114, 6.118, 3.825], [10.405, 12.703, 11.772], [12.125, 0.135, 10.215], [8.539, 4.089, 5.996], [3.452, 8.351, 6.247], [5.144, 9.35, 13.55], [5.185, 10.766, 3.41], [13.635, 13.534, 4.311], [6.729, 6.188, 8.563], [2.574, 7.451, 3.633], [6.075, 8.018, 1.313], [1.084, 4.791, 12.017], [6.94, 12.163, 13.861], [13.98, 14.066, 8.407], [0.126, 3.253, 14.813], [4.381, 3.934, 4.548], [10.958, 7.551, 7.526], [12.131, 11.995, 0.722], [11.672, 10.955, 6.626], [0.407, 2.01, 9.535], [2.335, 7.032, 11.005], [14.597, 8.397, 5.206], [0.037, 4.871, 3.343], [6.762, 6.8, 3.802], [0.946, 12.313, 6.204], [9.548, 8.704, 14.136], [12.994, 9.25, 12.586], [0.657, 5.553, 7.456], [13.988, 1.239, 1.275], [5.066, 5.176, 13.49], [3.128, 0.13, 3.058], [11.581, 2.3, 4.381], [9.055, 5.748, 11.932]]}}, "structure_as_vasp_had_left_it": {"cubic_cell_side_angstrom": 15.042, "positions_angstrom": {"Ge": [[3.656, 7.336, 13.244], [11.38, 9.419, 0.64], [12.751, 6.087, 6.153], [3.05, 9.282, 1.662], [4.396, 1.317, 5.024], [9.247, 5.712, 7.963], [5.725, 8.779, 5.067], [14.791, 3.083, 7.301], [12.21, 13.52, 6.545], [6.888, 1.113, 2.431], [14.56, 12.308, 10.955], [4.058, 6.063, 1.787], [8.731, 10.871, 12.596], [13.12, 5.918, 2.155], [14.174, 10.419, 6.867], [14.011, 2.477, 3.611], [3.567, 11.302, 11.742], [11.065, 2.854, 1.002], [7.435, 12.156, 5.902], [2.096, 11.269, 8.434], [6.465, 11.114, 9.037], [6.755, 3.356, 8.018], [11.762, 11.46, 3.622], [9.953, 4.396, 9.933], [3.329, 3.437, 12.598], [8.776, 0.234, 13.767], [6.734, 7.037, 11.326], [14.779, 12.069, 0.186], [13.868, 9.96, 3.265], [8.755, 3.781, 13.73], [2.906, 2.285, 8.822]], "Te": [[13.899, 8.261, 1.212], [12.516, 4.394, 10.055], [2.918, 1.865, 14.654], [8.31, 13.345, 8.077], [8.935, 12.99, 3.924], [5.322, 14.198, 1.633], [5.707, 12.982, 11.275], [5.547, 3.334, 1.938], [0.099, 9.603, 9.136], [6.958, 0.82, 5.035], [13.99, 14.71, 12.294], [8.106, 9.463, 10.435], [7.656, 9.627, 6.616], [4.6, 2.08, 10.758], [0.393, 10.429, 13.17], [6.743, 2.102, 13.71], [10.793, 2.199, 13.271], [4.847, 12.398, 5.517], [10.13, 0.023, 6.761], [1.003, 11.206, 2.392], [8.556, 2.246, 9.793], [9.978, 9.009, 2.971], [3.306, 4.515, 7.481], [1.301, 14.277, 14.587], [11.843, 10.638, 10.642], [2.106, 13.189, 10.26], [12.159, 3.355, 7.259], [3.108, 12.143, 14.304], [4.157, 9.578, 9.032], [1.986, 6.996, 0.178], [0.588, 1.479, 5.415], [3.714, 0.258, 7.352], [9.091, 4.827, 1.004], [9.224, 0.408, 1.427], [8.593, 11.201, 1.742], [12.71, 4.921, 14.835], [11.18, 6.173, 3.877], [10.411, 12.694, 11.793], [12.084, 0.179, 10.191], [8.537, 4.104, 6.07], [3.438, 8.386, 6.265], [5.18, 9.382, 13.548], [5.236, 10.693, 3.334], [13.588, 13.555, 4.317], [6.754, 6.186, 8.671], [2.525, 7.45, 3.628], [6.034, 7.936, 1.389], [1.154, 4.796, 11.975], [6.858, 12.37, 13.702], [13.946, 14.038, 8.436], [0.163, 3.244, 14.828], [4.363, 3.879, 4.499], [10.97, 7.583, 7.565], [12.117, 12.039, 0.761], [11.585, 10.983, 6.654], [0.442, 1.969, 9.55], [2.43, 7.03, 10.968], [14.603, 8.422, 5.276], [0.084, 4.821, 3.402], [6.76, 6.735, 3.858], [0.835, 12.342, 6.203], [9.024, 8.995, 14.397], [12.936, 9.176, 12.719], [0.72, 5.523, 7.453], [14.019, 1.227, 1.28], [5.149, 5.172, 13.437], [3.128, 0.094, 3.018], [11.581, 2.295, 4.39], [9.191, 5.848, 12.025]]}}, "notes_on_the_results": {"why_null": "Values of youngs_modulus_gpa, bulk_modulus_gpa and shear_modulus_gpa that aren't known to be sound are left out."}, "run_times": ["melt and quench on a learned NEP in LAMMPS, and an anneal on PET-MAD-S 1.6, 6 runs (100 atoms): 614 to 997 s each on 4 vCPUs (AMD EPYC, Intel Xeon).", "r²SCAN+rVV10 relaxation in our DFT code, 6 runs (100 atoms): 123 to 487 s each on 8 vCPUs (AMD EPYC, Intel Xeon).", "r²SCAN optical spectrum and HSE06 levels in our DFT code, 6 runs (100 atoms): 145 to 281 s each on 16 vCPUs (AMD EPYC, Intel Xeon)."]}